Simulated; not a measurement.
{"formula": "CaSiN2", "space_group": "Pbca", "property": "point defect", "of": {"defect": "interstitial H"}, "method": {"name": "r²SCAN supercell at one k-point, searched from several starting structures in PBEsol, corrected for its size, and set against HSE06's band edges", "program": "VASP 6.6.1, with our DFT code for the band edges and the permittivity, and pydefect 0.10.1 for the correction", "known_error": "Hydrogen's levels were 0.07 eV from measured ones on average in eight semiconductors, though in wide gaps it came out deep where a shallow state is also seen; formation energies were 0.5 eV off for Schottky and Frenkel pairs, nearly all in halides, and a like calculation of neutral oxygen vacancies was 0.8 eV off."}, "notes": ["Charges from +1 to −1 were calculated, in a supercell of 128 atoms whose images lie 10.2 Å apart. There, at one mean-value k-point, away from Γ, VASP relaxed eleven defect structures with PBEsol, and then, with r²SCAN, the best at each charge that the defect held. A relaxation stops, often at its first step in the second functional, once it is predicted to gain under 4 meV more in the first or 8 meV in the second, and that gain is counted. One that runs out of steps may have up to 50 meV left. The size correction (after Kumagai and Oba) uses a static permittivity of 10.9 to 17.4 by axis.", "Only its likeliest places were calculated, so a lower one may have been missed. Only the nearest neighbours are listed, so longer bonds may be left out. HSE06 often makes so wide a gap too narrow, by a few tenths of an eV or, in the widest, by over 2 eV, so levels may lie further from one edge or both than is given, and one just inside the true gap may be missed. The edges' error also passes into the formation energies of charged states, and of those with a shallow or localised carrier.", "The remaining notes are on the crystal's structure and ground state.", "A real form can lie above another if it is made at high pressure or temperature. DFT can also misrank two forms, as r²SCAN puts rutile above anatase, and hcp Co above bcc.", "The gap in r²SCAN is typically 20 to 30% too narrow, by our tests."], "caution": "Some of these results are doubtful; see the notes after them.", "structure": {"cell": {"a": 5.121, "b": 10.196, "c": 14.788}, "sites": [["Ca", "8c", 0.1521, 0.2257, 0.1875], ["Ca", "8c", 0.241, 0.509, 0.5651], ["Si", "8c", 0.1837, 0.23, 0.4373], ["Si", "8c", 0.2272, 0.5163, 0.812], ["N", "8c", 0.0949, 0.5232, 0.2156], ["N", "8c", 0.1486, 0.7231, 0.0354], ["N", "8c", 0.1953, 0.5732, 0.4091], ["N", "8c", 0.2234, 0.1799, 0.8382]], "relaxed_in": "r²SCAN", "starting_structure": "a measured one from the Crystallography Open Database"}, "values": {"host_band_gap_eV": 4.75, "stable_charges": [1, -1], "transition_levels": [{"charges": "+1/-1", "above_valence_band_eV": 2.8, "below_conduction_band_eV": 1.95}], "formation_energy_with_fermi_level_at_valence_band_top_eV": {"+1": -0.79, "-1": 4.8}, "formation_energy_with_fermi_level_in_mid_gap_eV": 1.58, "growth_for_these_energies": {"favours_the_defect": "most", "chemical_potentials_from_elements_at_0_K_eV": {"H": -0.71}, "in_equilibrium_with": ["H₂ gas at 1000 K and 1 bar"]}}, "ground_state": {"method": "r²SCAN", "program": "our DFT code", "energy_above_hull_meV_per_atom": 14, "magnetic_order": "none"}, "notes_on_the_results": {"notes": ["Aligned by the mean electrostatic potential, HSE06's valence-band top lies 0.59 eV below r²SCAN's, and its conduction-band bottom 0.15 eV above r²SCAN's, whose gap is 4.01 eV with the supercell's settings. Unless it is said below, a deep level stays put while those edges move, so its depth changes by that edge's shift.", "The level (+1/−1) takes more than one electron at once (negative U), and there the charge 0 lies 0.80 eV higher with its electron self-trapped (and its self-interaction taken out).", "At a charge of +1, it has 1 N at 1.04 Å. At a charge of −1, it has 3 Ca at 1.92 to 2.35 Å and 1 N at 2.32 Å.", "These further numbers aren't settled. The distortion that traps the electron costs 2.52 eV, so that its light would peak at 1.08 eV.", "With the Fermi level at the valence-band top, the formation energy is 2.81 eV at a charge of 0. By these runs that charge is never stable.", "H₂ is taken as no richer than at 1000 K and 1 bar, and all else is at 0 K. With the Fermi level less than 0.79 eV above the valence-band top its energy is below zero, so it would form until it had pushed the Fermi level back.", "The remaining notes are on the crystal's structure and ground state.", "The crystal lies 14 meV per atom above another structure of this formula, one from our own calculations in space group P2_12_12_1."]}, "run_times": {"this_property": ["Our DFT code, r²SCAN single point (64 atoms, 16 k-points): 15 s on 16 vCPUs (AMD EPYC).", "Our DFT code, HSE06 single point with band energies (64 atoms, 8 k-points, bands at 1 k-point): 3.4 min on 32 vCPUs (AMD EPYC).", "Our DFT code, r²SCAN single point with band energies (64 atoms, 30 k-points, bands at 4 k-points): 25 s on 16 vCPUs (AMD EPYC).", "Our DFT code, r²SCAN DFPT Γ-point phonons, permittivity and Born charges with their ground state (64 atoms, 16 k-points, further k-points of its own for the field's response): 5.7 min on 16 vCPUs (AMD EPYC).", "pydefect, finite-size charge corrections, 16 runs: 3 to 9 s each on 4 vCPUs (AMD EPYC), summing to 61 s.", "Its runs, timed or not, include those on the perfect crystal, and any on an element, but not those behind its hull of competing phases."]}}